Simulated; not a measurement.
{"property": "how strain changes a point defect's energies", "host": "fcc Cu", "formula": "Cu", "defect": "Al on a site of Cu", "symbol": "Al_Cu", "method": "Plane-wave PAW DFT, in a supercell of 108 sites with 6×6×6 k-points, Methfessel–Paxton smearing of 0.2 eV and the defect's own symmetry, at 0 K and without vibrations, dispersion or spin–orbit coupling. It started on that site and was rattled and relaxed, and no other site was searched. PBEsol relaxed the atoms to 0.005 eV/Å without strain, and to 0.01 at each strain of the series. r²SCAN and RPBE each moved the atoms again, without strain. Each method has its own lattice and elastic constants, and its cutoff's middle is 390 eV in PBEsol, 450 eV in r²SCAN and 390 eV in RPBE. Each relaxed cell was searched for lower electronic states of that symmetry. A strained one starts from the unstrained structure and magnetic order, so another form may come lower under strain. Dipoles come from the stress less the perfect supercell's, averaged over the defect's own symmetry.", "known_error": "On about 4×4×4 k-points the main method (PBEsol, or RPBE in Fe, Co and Ni) missed 63 measured volumes of solutes and vacancies in elemental metals by just over 25% of their mean size on average, with every clear sign right, which narrowly fails a mark that was set beforehand. It was worst in iron and for both vacancies that were checked, whose contractions came out about twice the measured ones. No compound was checked. The series' departures from straight lines depend on the k-mesh, and are unsure.", "definitions": "Strain and stress are positive in tension. The conventional cell's a lies along x and its b in the plane of x and y, and tensors are listed as xx, yy, zz, yz, xz and xy. The elastic dipole is minus the formation energy's slope in the strain, with the atoms' chemical potentials fixed. The relaxation volume is that energy's slope in the pressure, where 1 Å³ is 6.24 meV/GPa. It's the crystal's change of volume at a fixed number of sites. An atom's listed neighbours are only its nearest, and may leave out bonds that are over about a tenth longer. Under biaxial strain the crystal is a film on the named plane with a free face, and under uniaxial stress a bar along the named direction with free sides, both by linear elasticity.", "notes": [], "host_crystal": {"space_group": "Fm-3m", "a_b_c_Å": {"PBEsol": [3.563, 3.563, 3.563], "r²SCAN": [3.576, 3.576, 3.576], "RPBE": [3.673, 3.673, 3.673]}, "volume_per_atom_Å3": {"PBEsol": 11.31, "r²SCAN": 11.43, "RPBE": 12.39}, "bulk_modulus_GPa": {"PBEsol": 168, "r²SCAN": 163, "RPBE": 124}, "elastic_constants_in_PBEsol_GPa": {"C11": 210, "C12": 148, "C44": 93}}, "structure_in_PBEsol": {"point_group_within_0.04_Å": "m-3m", "in_words": "One Al has 12 Cu at 2.54 Å, and lies on a site of Cu, which in the perfect crystal has 12 neighbours at a mean 2.52 Å.", "nearest_atoms_Å": ["Al 0.00 0.00 0.00", "Cu 1.79 1.79 0.00", "Cu 1.79 0.00 1.79", "Cu 1.79 0.00 -1.79", "Cu -1.79 1.79 0.00", "Cu -1.79 -1.79 0.00", "Cu 0.00 -1.79 -1.79", "Cu -1.79 0.00 1.79", "Cu 0.00 1.79 1.79", "Cu 0.00 -1.79 1.79", "Cu 1.79 -1.79 0.00", "Cu -1.79 0.00 -1.79", "Cu 0.00 1.79 -1.79"]}, "Bader_charges_and_volumes_in_PBEsol": "Al +1.65 e and 6.8 Å³", "elastic_dipole_eV": {"PBEsol": [2.8, 2.8, 2.8, 0.0, 0.0, 0.0], "r²SCAN": [2.7, 2.7, 2.7, 0.0, 0.0, 0.0], "RPBE": [1.8, 1.8, 1.8, 0.0, 0.0, 0.0]}, "relaxation_volume_Å3": {"PBEsol": 2.7, "r²SCAN": 2.7, "RPBE": 2.3}, "slopes_of_the_formation_energy": {"meV_per_%_of_biaxial_strain": {"(1 1 1)": {"PBEsol": -36, "r²SCAN": -35, "RPBE": -24}}, "meV_per_%_of_strain_under_uniaxial_stress": {"[1 0 0]": {"PBEsol": -5, "r²SCAN": -5, "RPBE": -3}}}, "agreement_of_the_methods": "Each of the defect's volumes and slopes has 3 methods. Of the 2 that aren't close to zero, they agree on every sign, and their range is a median 23% of the largest size.", "series_in_PBEsol": {"hydrostatic_pressure": {"volume_change_%": [-1.5, 0.0, 1.5], "pressure_GPa": [2.62, 0.0, -2.42], "defect": {"change_in_formation_energy_meV": [43, 0, -41], "mean_distance_from_Al_to_its_12_nearest_Cu_Å": [2.524, 2.537, 2.549]}}, "biaxial_strain_on_(1 1 1)": {"strain_%": [-2.0, -1.0, 0.0, 1.0, 2.0], "stress_GPa": [-7.39, -3.45, 0.0, 3.0, 5.59], "volume_change_per_unit_strain": 1.28, "defect": {"change_in_formation_energy_meV": [64, 34, 0, -38, -79], "mean_distance_from_Al_to_its_12_nearest_Cu_Å": [2.515, 2.526, 2.537, 2.547, 2.558]}}, "uniaxial_stress_along_[1 0 0]": {"strain_%": [-1.0, 0.0, 1.0], "stress_GPa": [-0.84, 0.0, 0.92], "volume_change_per_unit_strain": 0.17, "defect": {"change_in_formation_energy_meV": [2, 0, -8], "mean_distance_from_Al_to_its_12_nearest_Cu_Å": [2.535, 2.537, 2.538]}}}, "run_times": ["PBEsol relaxation, in the DFT code (108 atoms): 41 s on 16 vCPUs (AMD EPYC).", "PBEsol relaxation and search for lower states of the perfect supercell, in the DFT code (108 atoms): 97 s on 16 vCPUs (AMD EPYC).", "PBEsol relaxation and search for lower states, in the DFT code (108 atoms): 142 s on 16 vCPUs (AMD EPYC).", "PBEsol relaxations and searches for lower states under strain of the perfect supercell, in the DFT code, 3 runs (108 atoms): 188 to 778 s each on 16 vCPUs (AMD EPYC).", "PBEsol relaxations and searches for lower states under strain, in the DFT code, 3 runs (108 atoms): 401 to 900 s each on 16 vCPUs (AMD EPYC).", "r²SCAN relaxation and search for lower states of the perfect supercell, in the DFT code (108 atoms): 186 s on 16 vCPUs (AMD EPYC).", "r²SCAN relaxation and search for lower states, in the DFT code (108 atoms): 335 s on 16 vCPUs (AMD EPYC).", "RPBE relaxation and search for lower states of the perfect supercell, in the DFT code (108 atoms): 114 s on 16 vCPUs (AMD EPYC).", "RPBE relaxation and search for lower states, in the DFT code (108 atoms): 173 s on 16 vCPUs (AMD EPYC)."]}